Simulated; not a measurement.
{"subject": "Diffusion of one Cr adatom at a close-packed step of Fe(110)", "series": ["Adatoms at a close-packed step of Fe(110), in which the adatom changes", "Cr adatoms at a close-packed step of metals' bcc (110) faces, in which the substrate's metal changes"], "substrate": "The cell has Fe₈₀ and one adatom, in 9.91 × 10.70 Å at 90°, and is 24.0 Å high. It was cut from the bcc crystal (a = 2.861 Å in RPBE), with close-packed rows along x, and its lowest 40 atoms are held. The slab is the vicinal (5 4 1) face, whose straight steps have no kinks and lie only four or five rows apart. In RPBE the slab's moments of over 0.3 μB are all parallel. The clean slab was relaxed in each semilocal method, also from one random shake, which found nothing lower by over 0.02 eV. No other reconstruction was tried, whatever the real face does.", "method": {"RPBE": "Plane-wave PAW in the DFT code, with a cutoff of 420 eV (the middle of a smooth one), 3 × 3 k-points centred on Γ, Gaussian smearing of 0.15 eV extrapolated to zero, and a dipole correction. Spin is collinear, with a free moment. Each site and saddle is converged to 0.03 eV/Å on DFT's own forces, and each saddle's DFT curvature along its path is negative or nearly zero, unless a doubt says otherwise. Forces had an SCF tolerance of 1e-6 eV an atom, which is looser than the default. Each energy had the default, and the program's search for lower electronic states. In a magnetic slab that search keeps the order of the slab's moments.", "r²SCAN+rVV10": "Converged in the same way at its own lattice constant (-0.2%), with a cutoff of 510 eV. Its points began at RPBE's, and it had no search of its own for other sites or paths.", "search": "The learned potential PET-OMat-S v1.0.0, corrected to this case's 62 RPBE points, proposed the structures. From 20 unlike places it found 4 sites and traced 5 paths between sites, and 2 exchanges with one surface atom, of which DFT followed the lowest if it came within about 0.6 eV of the hops. Every energy here is DFT's, but which sites a saddle joins, and the stability of each point in other directions, rest on that corrected potential.", "left_out": "The energies have no zero-point or thermal part, and no spin–orbit coupling. The cell is neutral, and the surface has no defects but those named."}, "known_errors": ["Against 5 measured barriers along steps, r²SCAN+rVV10's median error is 35% (0.27 eV), and against 10 measured Ehrlich–Schwoebel barriers it is 0.15 eV (120% of their mean size), with 0.68 eV the worst. PBEsol's are 39% and 136%, and RPBE's 30% and 98%. Always guessing the median measured value would err by 18% and 0.05 eV (44%), so both miss our marks. It was noticed afterwards that one measured descent probably counts from a trap at the step's brink. Counted so, r²SCAN+rVV10's median error falls to 0.10 eV (85%), which still misses. Real steps have kinks, at which descent can be easier. On flat faces, mostly of metals, r²SCAN+rVV10's barriers have a median error of 26% against 87 measurements, which misses our mark of 20%.", "Against 26 measured adsorption energies of metal atoms, nearly all on metals, r²SCAN+rVV10's median error is 26% (0.53 eV; always guessing the measured median gives 15%), and it binds too strongly in 21. That misses our mark of 10%.", "A harder search from other starts, begun on another potential, was made for 7 random cases of this sort (1 slower one had not ended, and may do worse). It changed none of 27 barriers by over 0.03 eV, and 1 more had a value in only one of the searches. Rearranged structures are only met by chance, and it met one over 0.1 eV below the usual search's lowest in none of those cases.", "In 4 random cases at steps, one more layer with a finer k-mesh and more vacuum changed barriers by a mean of 0.02 eV (4% of their mean size) and at most 0.05 eV, and adsorption energies by a mean of 0.01 eV (1% or less of their mean size) and at most 0.01 eV. It changed one case's Ehrlich–Schwoebel barriers by more, from +0.09 to -0.06 eV by a hop, and from -0.07 to -0.16 by exchange. Wider terraces weren't tried. "], "meanings": "An adsorption energy is from the clean slab and the free atom, and is negative where the atom binds. The terrace's hop runs along the step, between the first and second rows behind the edge's own. A barrier for descending counts from the lowest site at the brink, or from the terrace's if the brink has none. An Ehrlich–Schwoebel barrier is the descent's saddle less that of the terrace's hop. In an exchange the adatom takes the place of an atom of the edge, and pushes it out to the step's foot. Exchange on the terrace and along the foot isn't covered, though on some (100) faces it is the terrace's easier move.", "energies_eV": {"barrier for hopping on the terrace": {"RPBE": 0.172, "r²SCAN+rVV10": 0.165}, "barrier for hopping along the step's foot": {"RPBE": 0.167, "r²SCAN+rVV10": 0.146}, "barrier for descending by a hop": {"RPBE": 0.813, "r²SCAN+rVV10": 0.906}, "Ehrlich–Schwoebel barrier, by a hop": {"RPBE": 0.894, "r²SCAN+rVV10": 0.993}, "barrier for descending by exchange": {"RPBE": 0.396, "r²SCAN+rVV10": 0.448}, "Ehrlich–Schwoebel barrier, by exchange": {"RPBE": 0.477, "r²SCAN+rVV10": 0.535}, "energy at the step's foot, from the terrace": {"RPBE": -0.392, "r²SCAN+rVV10": -0.383}, "adsorption energy at the step's foot": {"RPBE": -3.482, "r²SCAN+rVV10": -3.716}}, "rates_per_second": {"about": "At 25, 100, 250 and 400 °C, for crossing one copy of that saddle from the site that its barrier counts from, by transition-state theory with no tunnelling or recrossing. Every method takes RPBE's prefactors, which treat the adatom alone, on a held slab, as a quantum harmonic oscillator. The prefactors haven't been checked against measurements, and an error of 0.1 eV in a barrier changes a rate 49-fold at 25 °C and 5.6-fold at 400 °C.", "hopping on the terrace": {"prefactor": "1.8e12, 1.8e12, 1.8e12, 1.8e12 (from vibrations of 1.7, 3.0 and 4.9 THz at the site, and 2.8 and 4.9 THz across the saddle)", "RPBE": "2.3e9, 8.7e9, 4.0e10, 9.5e10", "r²SCAN+rVV10": "3.0e9, 1.1e10, 4.7e10, 1.1e11"}, "hopping along the step's foot": {"prefactor": "2.0e12, 2.0e12, 2.0e12, 2.0e12 (from vibrations of 2.0, 3.5 and 4.6 THz at the site, and 3.5 and 4.6 THz across the saddle)", "note": "The barrier is under 3 kT from 400 °C in RPBE and r²SCAN+rVV10. The motion is then no longer by separate hops, and the rate is only a scale.", "RPBE": "3.0e9, 1.1e10, 4.8e10, 1.1e11", "r²SCAN+rVV10": "6.7e9, 2.1e10, 7.7e10, 1.6e11"}, "descending by a hop": {"prefactor": "2.4e12, 2.3e12, 2.3e12, 2.3e12 (from vibrations of 1.7, 2.7 and 4.9 THz at the site, and 2.2 and 4.5 THz across the saddle)", "RPBE": "4.3e-2, 2.5e1, 3.4e4, 1.9e6", "r²SCAN+rVV10": "1.1e-3, 1.4e0, 4.4e3, 3.8e5"}, "descending by exchange": {"prefactor": "1.8e12, 1.8e12, 1.8e12, 1.8e12 (assumed to be that for hopping on the terrace, so these rates may be tenfold off or more)", "RPBE": "3.7e5, 8.2e6, 2.8e8, 2.0e9", "r²SCAN+rVV10": "4.9e4, 1.6e6, 8.9e7, 8.1e8"}}, "sites_and_saddles_in_RPBE": {"terrace site": {"nearest_neighbours_A": "1 Fe at 2.34, 1 Fe at 2.35, 1 Fe at 2.60, 1 Fe at 2.69", "distance_beyond_the_edge's_row_A": -3.54, "height_over_the_edge's_row_A": 1.83, "most_displaced_atom_of_the_slab": "Fe, by 0.08 Å", "adatom's_Bader_charge_e": 0.34, "adatom's_Hirshfeld_moment_muB_along_the_top_layer's": -3.7, "change_in_the_work_function_eV": -0.46, "atoms_around_the_adatom_A": "Cr 0.00 0.00 0.00; Fe 0.90 0.81 -2.00; Fe -0.80 -1.59 -1.53; Fe -1.59 0.76 -1.92; Fe 1.68 -1.50 -1.48; Fe 0.03 -0.74 -3.73; Fe 0.04 3.08 -2.31; Fe -3.24 -1.53 -1.48; Fe 3.34 0.77 -1.93; Fe 0.15 -3.81 -1.11"}, "saddle on the terrace": {"energy_over_the_terrace_site_eV": 0.172, "nearest_neighbours_A": "1 Fe at 2.28, 1 Fe at 2.31", "distance_beyond_the_edge's_row_A": -3.52, "height_over_the_edge's_row_A": 1.87, "most_displaced_atom_of_the_slab": "Fe, by 0.11 Å", "adatom's_Bader_charge_e": 0.34, "adatom's_Hirshfeld_moment_muB_along_the_top_layer's": -3.79, "change_in_the_work_function_eV": -0.46, "adatom's_rough_share_of_the_motion_along_the_path": 0.97, "atoms_around_the_adatom_A": "Cr 0.00 0.00 0.00; Fe -0.41 0.81 -2.09; Fe 0.48 -1.59 -1.61; Fe -1.98 -1.50 -1.49; Fe 2.05 0.77 -1.93; Fe -2.86 0.79 -1.96; Fe 2.93 -1.53 -1.52; Fe -1.23 -0.74 -3.79; Fe 1.26 -0.73 -3.78; Fe 1.25 3.09 -2.37; Fe -1.23 3.10 -2.37; Fe -1.09 -3.79 -1.18"}, "site at the brink": {"energy_over_the_terrace_site_eV": 0.254, "nearest_neighbours_A": "1 Fe at 2.33, 1 Fe at 2.44, 1 Fe at 2.55", "distance_beyond_the_edge's_row_A": -1.34, "height_over_the_edge's_row_A": 1.86, "most_displaced_atom_of_the_slab": "Fe, by 0.10 Å", "adatom's_Bader_charge_e": 0.32, "adatom's_Hirshfeld_moment_muB_along_the_top_layer's": -3.84, "change_in_the_work_function_eV": -0.42, "atoms_around_the_adatom_A": "Cr 0.00 0.00 0.00; Fe 0.95 0.67 -2.02; Fe -0.66 -1.72 -1.60; Fe -1.55 0.60 -1.93; Fe 1.80 -1.59 -1.53; Fe 0.07 2.93 -2.37; Fe -3.10 -1.66 -1.55; Fe 0.08 -0.89 -3.75; Fe 3.39 0.62 -1.93"}, "saddle of the descent by a hop": {"energy_over_the_terrace_site_eV": 1.066, "nearest_neighbours_A": "1 Fe at 2.34, 1 Fe at 2.41", "distance_beyond_the_edge's_row_A": 0.92, "height_over_the_edge's_row_A": 1.71, "most_displaced_atom_of_the_slab": "Fe, by 0.10 Å", "adatom's_Bader_charge_e": 0.31, "adatom's_Hirshfeld_moment_muB_along_the_top_layer's": -4.27, "change_in_the_work_function_eV": -0.46, "adatom's_rough_share_of_the_motion_along_the_path": 0.97, "atoms_around_the_adatom_A": "Cr 0.00 0.00 0.00; Fe -1.16 0.62 -1.93; Fe 1.36 0.61 -1.89; Fe 0.43 2.87 -2.19; Fe 0.35 -0.96 -3.52; Fe -3.58 0.57 -1.82; Fe -2.05 2.88 -2.22"}, "saddle of the descent by exchange": {"energy_over_the_terrace_site_eV": 0.649, "nearest_neighbours_A": "1 Fe at 2.41, 1 Fe at 2.43, 1 Fe at 2.46, 1 Fe at 2.76", "distance_beyond_the_edge's_row_A": -0.95, "height_over_the_edge's_row_A": 1.55, "most_displaced_atom_of_the_slab": "Fe, by 0.91 Å, with its neighbours 1 Fe at 2.31, 1 Cr at 2.43, 1 Fe at 2.44, 1 Fe at 2.54, 1 Fe at 2.56 Å", "adatom's_Bader_charge_e": 0.31, "adatom's_Hirshfeld_moment_muB_along_the_top_layer's": -3.75, "change_in_the_work_function_eV": -0.27, "adatom's_rough_share_of_the_motion_along_the_path": 0.3, "atoms_around_the_adatom_A": "Cr 0.00 0.00 0.00; Fe -1.22 1.07 -1.78; Fe -0.23 -2.11 -1.19; Fe 1.30 1.14 -1.75; Fe 2.12 -1.15 -1.33; Fe -2.60 -1.18 -1.33; Fe 0.39 -0.48 -3.42; Fe 0.39 3.38 -2.15; Fe -2.08 -0.44 -3.55; Fe -3.67 1.07 -1.71"}, "site at the step's foot": {"energy_over_the_terrace_site_eV": -0.392, "nearest_neighbours_A": "1 Fe at 2.41, 1 Fe at 2.43, 1 Fe at 2.56, 1 Fe at 2.66, 1 Fe at 2.80, 1 Fe at 2.88", "distance_beyond_the_edge's_row_A": 2.38, "height_over_the_edge's_row_A": -0.07, "most_displaced_atom_of_the_slab": "Fe, by 0.09 Å", "adatom's_Bader_charge_e": 0.38, "adatom's_Hirshfeld_moment_muB_along_the_top_layer's": -3.57, "change_in_the_work_function_eV": -0.14, "atoms_around_the_adatom_A": "Cr 0.00 0.00 0.00; Fe 0.74 0.84 -2.13; Fe -0.92 -1.51 -1.67; Fe -0.79 2.41 -0.36; Fe 1.56 -1.44 -1.59; Fe -1.76 0.81 -2.02; Fe 1.65 2.32 -0.40; Fe 3.19 0.82 -2.06; Fe -0.05 -3.75 -1.18; Fe -0.08 -0.69 -3.87; Fe -3.37 -1.45 -1.58; Fe -3.25 2.36 -0.37; Fe -0.05 3.14 -2.56"}, "saddle along the step's foot": {"energy_over_the_terrace_site_eV": -0.225, "nearest_neighbours_A": "1 Fe at 2.35, 1 Fe at 2.40, 1 Fe at 2.52", "distance_beyond_the_edge's_row_A": 2.4, "height_over_the_edge's_row_A": -0.01, "most_displaced_atom_of_the_slab": "Fe, by 0.11 Å", "adatom's_Bader_charge_e": 0.4, "adatom's_Hirshfeld_moment_muB_along_the_top_layer's": -3.66, "change_in_the_work_function_eV": -0.17, "adatom's_rough_share_of_the_motion_along_the_path": 0.96, "atoms_around_the_adatom_A": "Cr 0.00 0.00 0.00; Fe 0.43 -1.49 -1.76; Fe -0.46 0.85 -2.20; Fe 0.52 2.42 -0.47; Fe -2.03 -1.43 -1.62; Fe 2.01 0.82 -2.09; Fe -1.91 2.34 -0.42; Fe 2.88 -1.45 -1.63; Fe -2.93 0.83 -2.11; Fe 2.99 2.36 -0.42; Fe -1.21 -3.73 -1.25; Fe 1.27 -3.73 -1.25; Fe -1.24 -0.68 -3.92; Fe 1.25 -0.67 -3.93"}}, "clean_surface": {"work_function_eV": {"RPBE": 4.31, "r²SCAN+rVV10": 4.61}, "largest_Hirshfeld_moment_of_an_atom_muB": {"RPBE": 3.01, "r²SCAN+rVV10": 3.13}}, "free_atom": {"moment_muB": {"RPBE": 6.0, "r²SCAN+rVV10": 6.0}}, "run_times": ["r²SCAN+rVV10 relaxation of a bulk metal in the DFT code (1 atoms): 10 s on 8 vCPUs (AMD EPYC).", "r²SCAN+rVV10 relaxation of a clean slab (80 atoms): 50 s on one H100.", "RPBE relaxation of a bulk metal in the DFT code (1 atoms): 7 s on 8 vCPUs (AMD EPYC).", "RPBE relaxation of a clean slab, 2 runs (80 atoms): 13 to 34 s each on one H100.", "search for sites and paths on the learned potential PET-OMat-S v1.0.0 (81 atoms): 103 s on 8 vCPUs (Intel Xeon).", "RPBE single points that steer the search in the DFT code, 9 runs (81 atoms): 15 to 34 s each on one H100.", "search for sites and paths on the learned potential PET-OMat-S v1.0.0, corrected to the DFT points so far, 9 runs (81 atoms): 188 to 576 s each on 8 vCPUs (AMD EPYC, Intel Xeon).", "RPBE points that settle a minimum, and its search for lower states, in the DFT code, 3 runs (81 atoms): 39 to 47 s each on one H100.", "RPBE points that settle a saddle, and its search for lower states, in the DFT code, 6 runs (81 atoms): 37 to 115 s each on one H100.", "RPBE single point of a clean slab, with the search for lower states, in the DFT code (80 atoms): 22 s on one H100.", "RPBE states of a free atom in the DFT code (1 atoms): 10 s on 8 vCPUs (AMD EPYC).", "RPBE single points for the adatom's vibrations in the DFT code, 6 runs (81 atoms): 30 to 50 s each on one H100.", "r²SCAN+rVV10 single point of a clean slab, with the search for lower states, in the DFT code (80 atoms): 30 s on one H100.", "r²SCAN+rVV10 states of a free atom in the DFT code (1 atoms): 31 s on 8 vCPUs (AMD EPYC).", "r²SCAN+rVV10 points that settle a minimum, and its search for lower states, in the DFT code, 3 runs (81 atoms): 55 to 62 s each on one H100.", "r²SCAN+rVV10 points that settle a saddle, and its search for lower states, in the DFT code, 4 runs (81 atoms): 58 to 193 s each on one H100."]}